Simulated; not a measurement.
{"step": "CHCHCHCHCH* → CHCHCHCH* + CH*", "face": "Ni₂Al₃(10-11)", "about": "Part of a network of reactions for the thermal atomic layer deposition of Ni2Al3 on itself. The slab was cut from the crystal at rev-vdW-DF2's lattice (a = 4.023, c = 4.895 Å), and is 8.5 Å thick, with its lowest 56% of atoms held and Al outermost. In rev-vdW-DF2 it had the lowest surface energy of 27 endings of 9 low-index faces that aren't polar, each in its smallest cell, at chemical potentials midway between those of the film's equilibria with its two neighbouring solids. In rev-vdW-DF2's tests of this slab with Cl, CO and an adatom, a finer k-mesh than the energies' moved an energy of adsorption by up to 0.01 eV (0.9%), a wider cell (where the site was the same) by 0.01 eV (0.9%), and more held layers by 0.04 eV (2.9%), where the percentages are of those energies' mean size.", "method": "Plane-wave PAW DFT in our DFT code. rev-vdW-DF2 made the structures and vibrations, from starts that learned potentials proposed, and r²SCAN+rVV10, optB88-vdW and RPBE are single points on those structures. optB88-vdW is close kin to rev-vdW-DF2, so their agreement shows little, and RPBE has no dispersion, so it binds large fragments too weakly. A star marks what is adsorbed. Each fragment is alone in its cell on a clean face, where a film that grows is crowded and rough. Energies are electronic, with no zero-point energy unless they say so. The slab is Al60Ni30, with its lowest 50 atoms held, in a cell of 1.21 nm² by 25 Å, with a dipole correction. Its k-mesh is 2×2 shifted for structures and 3×3 for energies, which are extrapolated from a Gaussian smearing of 0.2 eV. Each energy had a search for lower electronic states. rev-vdW-DF2's also tested for a magnet, and the other methods have spin only where it found one. Wavenumbers are with the slab held still, so by the reduced mass the stretch of a bond to one of its atoms is too low, by up to about half where that atom is much the lighter. Reactants and products are each at their lowest found, and apart, from runs that aren't among those timed here. Atoms count as bonded within 1.22 times the sum of their covalent radii plus 0.1 Å, and hollows of different stacking aren't told apart.", "search": "The learned potential PET-MAD began 18 scans and 40 guesses with the bonds half made, and refined the lowest, which it also tried at 24 other places. Another learned potential climbed from 32 copies of the lowest tops. DFT tried 4 of the lowest paths, and a lower one may exist. Moves between sites and conformers are taken to be faster than the step. One calculator jumped between all these structures, which is the likely cause of any warning on its trajectory's energy.", "known_errors": ["Against 15 barriers of small molecules on Ru, Rh, Ir and NiAl, derived from measurements (three are those of functionals that match molecular beams, one of them RPBE), the mean absolute error was 0.41 eV (46% of the mean size) in rev-vdW-DF2, 0.50 (55%) in r²SCAN+rVV10, 0.35 (39%) in optB88-vdW and 0.16 (18%) in RPBE. On average rev-vdW-DF2 put the 7 from the gas 0.56 eV (77%) too low, the 5 splittings on the surface 0.29 eV (31%) too low and the 3 recombinations 0.28 eV (22%) too high. In rev-vdW-DF2, 29 differences between them of over 0.2 eV (0.87 on average) were 58% off, and 86% had the right sign. So rev-vdW-DF2 missed our pass mark (0.2 eV and 25%, with differences under 50% off and 85% right in sign). RPBE met it. Trends between faces are barely tested. No measured case had a halogen, a precursor or a large ligand, or was on Mo or a silicide.", "A random 162 steps were searched again on PET-MAD alone, about three times as hard and from another seed. In rev-vdW-DF2 its top was over 0.1 eV lower (about 14% of a typical barrier) in 24, and that much higher in 11. Only 10 of the lower ones were converged saddles that lead to the products, and those were at most 0.5 eV lower.", "As a test of the program alone, VASP made r²SCAN+rVV10 single points on the same structures for 1099 steps of smaller fragments without spin. Its barriers differed from our DFT code's by a mean 0.004 eV (0.6% of their mean size), and by at most 0.03."], "outcome": "The top is a saddle that was converged on DFT's forces, with a negative curvature along its mode. DFT relaxations from its two sides gave the structures before and after it. Those could stop at 0.05 eV/Å, so either may be a shelf and no true minimum.", "top_above_the_reactants_eV": {"rev-vdW-DF2": 0.9, "r²SCAN+rVV10": 0.88, "optB88-vdW": 0.86, "RPBE": 0.75, "range": "0.15 eV, 18% of their mean size (0.04 eV without RPBE)"}, "reaction_energy_eV": {"rev-vdW-DF2": -0.6, "r²SCAN+rVV10": -0.75, "optB88-vdW": -0.66, "RPBE": -0.71, "range": "0.15 eV, 22% of their mean size (0.15 eV without RPBE)", "signs": "agree"}, "rates": {"about": "By transition-state theory, at kT/h over the highest in free energy of the top and the two sides, with no tunnelling, diffusion or count of equivalent paths. Where two fragments meet, a constant is per site, and is to be multiplied by both coverages. The adsorbate's atoms vibrate harmonically on a rigid slab, with imaginary modes and those under 50 cm⁻¹ raised to that, which understates the entropy of what is loosely bound.", "°C": [200, 300, 400], "forward": {"rev-vdW-DF2_zero_point_change_to_the_top_eV": -0.05, "rev-vdW-DF2_prefactor_over_the_top_at_300_°C_per_s": "1.9e+13", "log10_rate_constant_per_s": {"rev-vdW-DF2": [4.1, 5.8, 6.9], "r²SCAN+rVV10": [4.3, 5.9, 7.1], "optB88-vdW": [4.6, 6.1, 7.3], "RPBE": [5.7, 7.1, 8.1], "range": [1.6, 1.3, 1.2], "range_without_RPBE": [0.5, 0.3, 0.4]}}, "backward": {"rev-vdW-DF2_zero_point_change_to_the_top_eV": -0.01, "rev-vdW-DF2_prefactor_over_the_top_at_300_°C_per_s": "7.9e+12", "log10_rate_constant_per_s": {"rev-vdW-DF2": [-3.0, -0.2, 1.8], "r²SCAN+rVV10": [-4.5, -1.4, 0.7], "optB88-vdW": [-3.2, -0.4, 1.6], "RPBE": [-2.6, 0.1, 2.0], "range": [1.9, 1.5, 1.3], "range_without_RPBE": [1.5, 1.2, 1.1]}}}, "in_rev-vdW-DF2": {"apart": {"CHCHCHCHCH*": "C to 2 Al (×2); C to 1 Al (×2)", "CH*": "C to 4 Al", "CHCHCHCH*": "C to 2 Al (×2)"}, "along_the_path": {"before": {"eV_against_the_top_on_the_structures_mesh": -0.9, "parting_C1–C3_Å": 1.54, "bonded": "C to 2 Al (×2); C to 1 Al (×2)"}, "top": {"eV_against_the_top_on_the_structures_mesh": 0.0, "parting_C1–C3_Å": 2.01, "bonded": "C to 4 Al; C to 1 Al; C to 2 Al"}, "after": {"eV_against_the_top_on_the_structures_mesh": -0.72, "parting_C1–C3_Å": 3.04, "bonded": "C to 4 Al; C to 1 Al; C to 2 Al"}}, "at_the_top": {"bonds_to_the_slab_Å": {"C1–Al(s)": [2.11, 2.11, 2.12, 2.28], "C3–Al(s)": [1.95], "C9–Al(s)": [2.04, 2.09]}, "own_bonds_Å": {"C3–C5": 1.44, "C5–C7": 1.38, "C7–C9": 1.45}, "bader_charge_e": -3.68, "bader_charges_e": {"C1": -1.88, "C3": -0.59, "C5": -0.04, "C7": -0.03, "C9": -1.15}, "work_function_eV": {"clean": 3.87, "with_it": 3.93}, "largest_move_of_a_slab_atom_Å": 0.44, "wavenumbers_cm-1": "325i 112 171 281 296 351 372 389 440 491 523 670 708 744 784 837 903 950 984 1116 1162 1233 1275 1403 1497 2901 2902 2966 2979 3006", "structure_Å": "C1 0.00 0.00 0.97; H2 0.26 0.47 1.94; C3 -0.79 -1.49 2.06; H4 -1.54 -0.86 2.56; C5 0.16 -2.05 2.99; H6 0.28 -1.52 3.95; C7 0.90 -3.21 2.87; H8 1.49 -3.44 3.76; C9 1.00 -4.18 1.80; H10 1.37 -5.14 2.20; Al(s) -1.65 0.88 -0.01; Al(s) 1.55 -1.03 -0.05; Al(s) 0.93 1.59 -0.06; Al(s) -1.11 -1.82 0.17; Al(s) -0.28 -4.54 0.26; Al(s) 2.28 -3.73 0.22"}}, "run_times": ["a search for a fragment's poses with the learned potential PET-MAD (100 atoms): 691 s on 16 vCPUs (AMD EPYC).", "a search for a step's saddles with the learned potential PET-MAD (100 atoms): 1,361 s on 16 vCPUs (Intel Xeon).", "rev-vdW-DF2 search for a saddle and its ends in our DFT code, with the learned potential PET-MAD choosing the steps, 2 runs (100 atoms): 525 to 790 s each on 16 vCPUs (AMD EPYC).", "rev-vdW-DF2 relaxation of a slab in our DFT code (90 atoms): 31 s on 16 vCPUs (AMD EPYC).", "rev-vdW-DF2 single point on a slab in our DFT code, with a search for lower electronic states, 3 runs (90 to 100 atoms): 43 to 650 s each on 16 vCPUs (AMD EPYC, Intel Xeon).", "r²SCAN+rVV10 single point on a slab in our DFT code, with a search for lower electronic states, 2 runs (90 to 100 atoms): 113 to 135 s each on 16 vCPUs (AMD EPYC).", "optB88-vdW single point on a slab in our DFT code, with a search for lower electronic states, 2 runs (90 to 100 atoms): 32 to 174 s each on 16 vCPUs (AMD EPYC, Intel Xeon).", "RPBE single point on a slab in our DFT code, with a search for lower electronic states, 2 runs (90 to 100 atoms): 42 to 44 s each on 16 vCPUs (AMD EPYC).", "searches for saddles and their ends with a learned potential, and not DFT (100 atoms): 23 s on one shared H100.", "rev-vdW-DF2 force constants of an adsorbate by finite differences in our DFT code, 2 runs (100 atoms): 462 to 1,332 s each on 16 vCPUs (AMD EPYC, Intel Xeon)."]}